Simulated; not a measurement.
{"formula": "La2MgAg3In4", "space_group": "P-4m2", "property": "Bader charges", "method": {"name": "r²SCAN, with Bader's analysis of the density", "program": "our DFT code", "known_error": "In our tests on over 100 crystals, our DFT code's and VASP's mean charges of an element differed by 0.01 e in the median, and by about 0.3 e at most, in perchlorates, where our DFT code's match a calculation with all the electrons."}, "notes": ["Sites are numbered by element in the order of the structure's list, and are given only where an element's atoms differ by 0.05 e or more.", "A Bader charge is not an oxidation state: in a salt it's usually smaller, and in an alloy it also counts how the atoms share the space.", "Our own script averages the atoms' charges, and gives any maximum of the density on a bond between two like atoms of a non-metal or metalloid to those atoms.", "Electrons between the atoms, as in an electride, count as an atom's unless the density has a maximum there."], "structure": {"cell": {"a": 4.555, "c": 11.977}, "sites": [["La", "2g", 0, 0.5, 0.2543], ["Mg", "1a", 0, 0, 0], ["Ag", "1b", 0.5, 0.5, 0], ["Ag", "2g", 0, 0.5, 0.636], ["In", "1c", 0.5, 0.5, 0.5], ["In", "1d", 0, 0, 0.5], ["In", "2g", 0, 0.5, 0.8591]], "relaxed_in": "r²SCAN", "starting_structure": "a calculated one from the Alexandria database"}, "values": {"mean_charges_e": {"La": 1.52, "Mg": 1.42, "Ag": -0.84, "In": -0.49}, "charges_of_unlike_sites_e": {"In1": -0.02, "In2": -0.01, "In3": -0.96}, "mean_basin_volumes_Å3": {"La": 25.7, "Mg": 8.0, "Ag": 25.6, "In": 28.1}}, "ground_state": {"method": "r²SCAN", "program": "our DFT code", "energy_above_hull_meV_per_atom": 46, "magnetic_order": "none"}, "run_times": {"this_property": ["Our DFT code, r²SCAN single point with Bader charges (10 atoms, 384 k-points): 46 s on 4 vCPUs (AMD EPYC)."]}}